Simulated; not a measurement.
{"defect": "a vacancy of O", "passivant": "2 H", "place": "0.8 Å into the Si from interface 1, Si(001) under SiO₂", "stack": "SiO₂ on Si(001) (model 2)", "series": ["the passivants of one O vacancy (at O238, a vacancy of O) in a stack of SiO₂ on Si(001) (model 2), by the passivant", "2 H at the O vacancy of amorphous SiO₂ in a stack of SiO₂ on Si(001) (model 2), by its depth at interface 1, Si(001) under SiO₂"], "model": "The clean cell has 257 atoms and is 12.2 × 12.2 Å in the plane. It repeats 18 Å of Si and 12 Å of amorphous SiO₂, with no vacuum. In the plane the Si has r²SCAN's lattice constant (a = 5.444 Å). The film is one small, fully bonded network of about 2.2 g/cm³, which stands in for the glass. The channel's atoms with one, two and three bonds to O number 5, 4 and 3 at interface 1, and 3, 4 and 5 at interface 2. The cell is one of 48 networks that were annealed by switching bonds under a model of springs, with six H atoms on chosen sorts of site. The learned potential PET-MAD relaxed the lowest, and r²SCAN chose among eight for a low energy, a clean gap, a small field in the channel and a usual density. The cell was aged until 47 anneals and pushes with PET-MAD proposed nothing that r²SCAN put 0.01 eV lower. r²SCAN then relaxed its atoms and its period. A real interface has many local structures, and this is only one.", "method": "Plane-wave PAW DFT in our DFT code, with waves that fade out about a cutoff of 510 eV and end at 561, the one k-point (¼, ¼, ¼) and 0.01 eV of Gaussian smearing. The meta-GGA r²SCAN and the screened hybrid HSE06 each relaxed all the atoms, at a fixed lattice. The learned potential PET-MAD, which knows no charge, relaxed 46 starts of the bare defect and 52 with the passivant, and proposed their forms. Rough neutral single points, and then the relaxed states' orbitals, suggested which charges could be stable with the Fermi level between about -1.6 and 2.7 eV on HSE06's scale below. No charge past ±4 was tried, nor past ±2 in a cell that differs from the clean one only by an O atom or an added H. r²SCAN relaxed the likeliest forms, and any that were built by rule, with the charge +2, +1, 0, −1 or −2 when bare and +2, +1, 0, −1 or −2 with the passivant. In each charge that the bare defect or the passivated one held, it also relaxed any new form among the lowest two that another learned potential found from those forms and 32 or more distortions. For the bare and the passivated defect that search had two rounds, whose starts and forms are counted together, repeats included. The second had more and other distortions, and handed up to twice as many forms to r²SCAN. HSE06 relaxed the lowest of them, and further starts. Each charge's lowest state was then solved again with a free spin and a search for lower electronic states. A charge counts only if it stays at the defect, and its periodic images are removed by this study's own solution of Komsa and Pasquarello's model for layered dielectrics. The single points are only of the charges that HSE06 holds. So small a cell can't show a shallow level. A layer's band edges are calculated apart, in the same functional on a k-mesh, and lined up by the potential at its inner atoms. They are the bulk material's, and lack a thin layer's confinement, though a monolayer's are those of the lone sheet. A crystal's have r²SCAN's shift from spin–orbit coupling, which nothing else has, and a glass's lie in the tails of its bands. No energy has vibrations or temperature.", "known_errors": "Against 10 measured activation energies of H₂'s reaction with dangling bonds and of the H's loss, with zero-point terms, HSE06 was 0.35 eV off on average (16% of their size). That missed our marks, but beat predicting no change between like cases. The others' mean misses were: HISS 0.36 eV (17%), r²SCAN 0.39 eV (18%). At the Si and Ge of a channel, its barriers counted from H₂ in the gas were on average 0.33 eV too low (21%), and its energies to free an H atom 0.48 eV too high (18%). Some of the measured barriers count from H₂ dissolved in the oxide, which could move that first error by 0.1 eV (6%) either way. Those are all in Si, SiGe, SiC or SiO₂, and no other material's, passivant's or step's energy was checked. r²SCAN's anharmonic X–H stretches were on average 2.6% from 12 measured ones, some of them on free surfaces. That failed our check, as it did no better between like cases than predicting no change. Against 10 measured levels of dangling bonds at Si and SiC under SiO₂, HSE06 was 0.58 eV off on average (28% of the gap). That failed our check, as it did no better between like cases than predicting no change. On Si its +1/0 levels were on average 0.31 eV too low (28%), and its 0/−1 levels 0.13 eV too high (12%). On SiC those of a C adatom over a second-layer C, which may not be the measured centre, were 2.01 eV too high (62%). Against 46 measured levels of main-group defects in bulk crystals, placed in the middle of such stacks' channels, HSE06 gave a value for 43, and was 0.13 eV off on average (7% of the gap). That missed our marks, but beat predicting no change between like cases. Against 24 measured levels of transition metals placed likewise, HSE06 was 0.18 eV off on average (13% of the gap). That passed our check. Against 9 measured levels in insulators, which are less surely assigned, HSE06 gave a value for 7, and was 0.54 eV off on average (8% of the insulator's calculated gap), mostly too low. That missed our marks, but beat predicting no change between like cases. Against 36 measured valence offsets at insulators, HSE06 was 0.73 eV off on average (36% of their size), mostly too low. That missed our marks, but beat predicting no change between like cases. HSE06's isotropic hyperfine couplings were a median of 22% from 9 measured ones. That missed our marks, but beat predicting no change between like cases. This stack's HSE06 barrier for holes from Si into amorphous SiO₂, as a mean over its interfaces, is 0.73 eV (16%) under the median of 4 laboratories' measurements. This stack's HSE06 barrier for electrons from the valence edge of Si into amorphous SiO₂, as a mean over its interfaces, is 0.51 eV (12%) under the median of 2 laboratories' measurements. A 4×4 k-mesh moved r²SCAN's formation energies of seven defects by up to 0.03 eV (about 1%) in a stack on Si that is 12 Å wide, and a Si vacancy's by 0.18 eV (about 5%) in one of 11 Å. The search for forms had one round unless the method says two, and it can miss a lower one, above all in a glass. After one round, a harder search put some charge over 0.1 eV lower in r²SCAN in 18 of 70 random defects, by 0.55 eV on average (19% of those formation energies) and up to 1.3. After two, a third round did so in 8 of 50 others, by 0.47 eV on average (23% of those formation energies) and up to 1.0. A state with fewer than two unpaired electrons had our DFT code's light search for lower electronic states, and its standard one lowered none of 180 such states. In 139 defects, VASP's r²SCAN levels on the same structures differed by 0.02 eV on average (0.8% of the first layer's HSE06 gap). In 73 cases drawn at random, a wider search from another seed found a passivated form over 0.1 eV lower in r²SCAN for 21, by up to 3.44 eV (74% of its binding energy). In 69 cases, VASP's r²SCAN binding energy on the same structures differed by 0.03 eV on average (0.5%).", "notes": ["The lone interstitial: In HSE06's charge +1 it brings the new bonds Si45–H258 and Si54–H258. In HSE06's charge −1 it brings the new bond Si54–H258.", "Bare: Other charges were tried only in r²SCAN, which gave none that HSE06 took up. This cell can't show a shallow level.", "With the passivant: In charge −1 the atoms ended in different forms in HSE06 and r²SCAN, so part of their difference is one of structure.", "With the passivant: At a level outside the gap of Si, one of the two charges would in time give its carrier to those bands. It stays at the defect here, since this thin cell's gap is wider or its own atoms hold it.", "The interstitial H that some binding energies count from isn't at the named place in every charge. In HSE06 its charge −1 lies 8.9 Å into the Si."], "conventions": "Edges, levels and orbitals count from each functional's own valence edge of Si, where that layer comes nearest to the bare defect, though a lone interstitial inside that layer counts from the edge at its own place. A built-in field makes that edge vary with depth, which moves any energy that changes the charge. A binding energy is what it takes to remove the passivant, and a reaction energy is negative where passivation gives energy off. An energy at an edge or at mid-gap has the Fermi level there in Si, and each defect in its lowest held charge. Atoms keep their numbers in the clean stack, added ones follow those, and z runs across the layers. Each near atom is at its periodic image nearest the defect, so a bond may cross the cell's edge. An IAO charge is an atom's charge in our DFT code's intrinsic atomic orbitals.", "band_edges_eV": {"HSE06": {"Si": {"valence": 0.0, "conduction": 1.13}, "amorphous SiO₂": {"valence": -3.76, "conduction": 3.71}}, "HISS": {"Si": {"valence": 0.0, "conduction": 1.41}, "amorphous SiO₂": {"valence": -4.24, "conduction": 4.3}}, "TASK": {"Si": {"valence": 0.0, "conduction": 1.0}, "amorphous SiO₂": {"valence": -3.48, "conduction": 5.02}}, "r²SCAN": {"Si": {"valence": 0.0, "conduction": 0.76}, "amorphous SiO₂": {"valence": -3.16, "conduction": 3.2}}, "G₀W₀ from HSE06, in the bulk crystal, on HSE06's scale, with no like correction to the defect's levels": {"known_error": "G₀W₀'s edges aren't shown to be better than the hybrids'. It has no vertex terms or vibrations, its gap of Si is 1.41 eV, or 26% over the 1.12 measured at room temperature, and a start from r²SCAN made seven crystals' gaps 6 to 15% narrower.", "Si": {"valence": -0.55, "conduction": 0.86}}}, "binding_energy_eV": {"against 2 free H atoms": {"with both in charge 0": {"HSE06": 4.52, "HISS": 4.68, "r²SCAN": 4.64}, "at the valence edge": {"HSE06": 4.52, "HISS": 4.68, "r²SCAN": 4.64}, "at mid-gap": {"HSE06": 4.52, "HISS": 4.68, "r²SCAN": 4.64}, "at the conduction edge": {"HSE06": 4.52, "HISS": 4.68, "r²SCAN": 4.64}}, "against 2 separate atoms of interstitial H, as found at one place 7.0 Å into the Si": {"at the valence edge, where HSE06 gives that the charge +1": {"HSE06": 1.66, "r²SCAN": 2.03}, "at mid-gap, where HSE06 gives that the charge +1": {"HSE06": 2.79, "r²SCAN": 2.79}, "at the conduction edge, where HSE06 gives that the charge −1": {"HSE06": 2.47, "r²SCAN": 2.69}}}, "reaction_energy_at_mid-gap_eV": {"exchanging atoms with H₂ molecules": {"HSE06": 0.01, "HISS": -0.16, "r²SCAN": 0.03}}, "effect on the gap of Si": {"bare, it is neutral across the gap; with the passivant, it is neutral across the gap": ["HSE06", "HISS", "TASK", "r²SCAN"]}, "lowest_held_charges_as_the_Fermi_level_rises_through_that_gap": {"bare": {"HSE06": ["0"], "HISS": ["0"], "TASK": ["0"], "r²SCAN": ["0"]}, "passivated": {"HSE06": ["0"], "HISS": ["0"], "TASK": ["0"], "r²SCAN": ["0"]}}, "charge_transition_levels_eV": {"bare": "No deep level was found.", "passivated": {"+2/+1, which are never the lowest together in HSE06": {"TASK": 0.03, "r²SCAN": 0.03}, "+2/0": {"HSE06": -0.55, "HISS": -0.45, "TASK": -0.79, "r²SCAN": -0.72}, "+1/0, which are never the lowest together in HSE06": {"HSE06": -1.38, "HISS": -1.31, "TASK": -1.6, "r²SCAN": -1.47}, "0/−1, which are never the lowest together in HSE06": {"HSE06": 3.04, "HISS": 3.45, "TASK": 2.78, "r²SCAN": 2.83}, "0/−2": {"HSE06": 2.08, "HISS": 2.46, "TASK": 1.82, "r²SCAN": 1.7}, "−1/−2, which are never the lowest together in HSE06": {"HSE06": 1.11, "HISS": 1.46, "TASK": 0.86, "r²SCAN": 0.58}}}, "agreement_of_the_functionals": {"spread_of_the_binding_energy_at_mid-gap": "0.16 eV, or 4% of HSE06's binding energy", "all_give_the_reaction_with_the_elements_one_sign": false}, "bare_at_mid-gap_in_HSE06": [{"charge": "0", "net_spin_moment_mu_B": 0, "atoms": [{"atom": "Si5", "bonds_angstrom": {"O226": 1.641, "Si111": 2.443, "Si128": 2.445, "Si120": 2.478}, "bond_angles_degrees": [98.3, 110.1, 110.7, 111.8, 112.5, 112.8], "iao_charge": 0.57, "iao_charge_in_the_clean_stack": 1.03}, {"atom": "Si128", "bonds_angstrom": {"Si131": 2.334, "Si119": 2.346, "Si114": 2.385, "Si5": 2.445}, "bond_angles_degrees": [94.9, 98.4, 105.4, 108.9, 113.0, 136.3], "iao_charge": -0.15, "iao_charge_in_the_clean_stack": 0.49}], "distances_across_the_defect_angstrom": {"Si5–Si128": 2.45}, "new_bonds_angstrom": {"Si5–Si128": 2.45}, "largest_move_of_a_host_atom_angstrom": {"within 5 Å": 0.74, "beyond": 0.49}, "included_correction_for_periodic_images_eV": 0.0}], "passivated_in_HSE06": [{"charge": "+2", "net_spin_moment_mu_B": 0, "atoms": [{"atom": "H258", "bonds_angstrom": {"Si117": 1.641, "Si147": 1.643}, "bond_angles_degrees": [150.9], "iao_charge": -0.11}, {"atom": "H259", "bonds_angstrom": {"Si120": 1.64, "Si5": 1.686}, "bond_angles_degrees": [156.0], "iao_charge": -0.17}, {"atom": "Si5", "bonds_angstrom": {"O226": 1.61, "H259": 1.686, "Si111": 2.363, "Si128": 2.397}, "bond_angles_degrees": [90.2, 107.6, 109.1, 111.1, 117.9, 119.3], "iao_charge": 0.82, "iao_charge_in_the_clean_stack": 1.03}, {"atom": "Si128", "bonds_angstrom": {"Si131": 2.335, "Si119": 2.35, "Si114": 2.364, "Si5": 2.397}, "bond_angles_degrees": [98.2, 102.2, 103.6, 108.0, 113.4, 131.3], "iao_charge": -0.14, "iao_charge_in_the_clean_stack": 0.49}, {"atom": "Si120", "bonds_angstrom": {"H259": 1.64, "O256": 1.642, "Si109": 2.325, "Si107": 2.344}, "bond_angles_degrees": [92.7, 106.2, 110.6, 112.3, 116.0, 116.7], "iao_charge": 0.78, "iao_charge_in_the_clean_stack": 0.48}, {"atom": "Si117", "bonds_angstrom": {"H258": 1.641, "Si107": 2.36, "Si108": 2.383, "Si126": 2.395}, "bond_angles_degrees": [98.8, 103.1, 106.2, 108.8, 110.3, 128.0], "iao_charge": 0.23, "iao_charge_in_the_clean_stack": 0.02}, {"atom": "Si147", "bonds_angstrom": {"H258": 1.643, "Si157": 2.331, "Si112": 2.348, "Si166": 2.422}, "bond_angles_degrees": [87.2, 102.4, 109.9, 113.6, 114.1, 124.7], "iao_charge": 0.06, "iao_charge_in_the_clean_stack": -0.15}], "distances_across_the_defect_angstrom": {"Si5–Si128": 2.4}, "new_bonds_angstrom": {"Si5–Si128": 2.4, "Si5–H259": 1.69, "Si117–H258": 1.64, "Si120–H259": 1.64, "Si147–H258": 1.64}, "broken_bonds_angstrom": {"Si5–Si120": 3.25, "Si117–Si147": 3.18}, "largest_move_of_a_host_atom_angstrom": {"within 5 Å": 0.74, "beyond": 0.3}, "localised_orbitals": [{"eV": 0.38, "spin": "both", "filling": 0.0, "share_on_the_near_atoms": 0.68, "largest_shares": {"Si147": 0.18, "Si117": 0.14, "H258": 0.1, "Si107": 0.04}}, {"eV": 0.59, "spin": "both", "filling": 0.0, "share_on_the_near_atoms": 0.64, "largest_shares": {"Si5": 0.15, "H259": 0.09, "Si120": 0.08, "Si128": 0.05}}], "included_correction_for_periodic_images_eV": 0.28}, {"charge": "+1", "net_spin_moment_mu_B": 1, "atoms": [{"atom": "H258", "bonds_angstrom": {"Si117": 1.524}, "iao_charge": -0.08}, {"atom": "H259", "bonds_angstrom": {"Si120": 1.646, "Si5": 1.68}, "bond_angles_degrees": [156.2], "iao_charge": -0.17}, {"atom": "Si5", "bonds_angstrom": {"O226": 1.611, "H259": 1.68, "Si111": 2.359, "Si128": 2.399}, "bond_angles_degrees": [90.6, 107.3, 108.7, 111.1, 117.4, 120.2], "iao_charge": 0.81, "iao_charge_in_the_clean_stack": 1.03}, {"atom": "Si128", "bonds_angstrom": {"Si131": 2.338, "Si119": 2.347, "Si114": 2.364, "Si5": 2.399}, "bond_angles_degrees": [97.5, 102.6, 103.0, 108.4, 113.1, 131.9], "iao_charge": -0.15, "iao_charge_in_the_clean_stack": 0.49}, {"atom": "Si147", "bonds_angstrom": {"Si157": 2.299, "Si112": 2.319, "Si166": 2.348}, "bond_angles_degrees": [110.3, 116.8, 129.1], "iao_charge": -0.19, "iao_charge_in_the_clean_stack": -0.15}, {"atom": "Si120", "bonds_angstrom": {"O256": 1.643, "H259": 1.646, "Si109": 2.32, "Si107": 2.333}, "bond_angles_degrees": [92.6, 107.3, 109.8, 111.9, 116.2, 116.8], "iao_charge": 0.78, "iao_charge_in_the_clean_stack": 0.48}, {"atom": "Si117", "bonds_angstrom": {"H258": 1.524, "Si107": 2.342, "Si126": 2.389, "Si108": 2.392}, "bond_angles_degrees": [101.4, 104.8, 107.0, 108.2, 110.6, 123.7], "iao_charge": 0.12, "iao_charge_in_the_clean_stack": 0.02}], "distances_across_the_defect_angstrom": {"Si5–Si128": 2.4}, "new_bonds_angstrom": {"Si5–Si128": 2.4, "Si5–H259": 1.68, "Si117–H258": 1.52, "Si120–H259": 1.65}, "broken_bonds_angstrom": {"Si5–Si120": 3.26, "Si117–Si147": 3.41}, "largest_move_of_a_host_atom_angstrom": {"within 5 Å": 0.72, "beyond": 0.33}, "hirshfeld_spins": {"Si147": 0.44, "Si117": 0.09}, "hyperfine_couplings_MHz": [{"atom": "Si147", "isotope": "Si-29", "isotropic": -112.5, "principal_values": [-239.7, -49.6, -48.1]}, {"atom": "Si117", "isotope": "Si-29", "isotropic": -135.3, "principal_values": [-162.5, -122.2, -121.2]}, {"atom": "H258", "isotope": "H-1", "isotropic": -25.5, "principal_values": [-38.5, -37.2, -0.7]}, {"atom": "Si157", "isotope": "Si-29", "isotropic": 29.0, "principal_values": [26.1, 28.7, 32.0]}], "localised_orbitals": [{"eV": -0.03, "spin": "up", "filling": 1.0, "share_on_the_near_atoms": 0.66, "largest_shares": {"Si147": 0.35, "H258": 0.1, "Si117": 0.06}}, {"eV": 0.95, "spin": "down", "filling": 0.0, "share_on_the_near_atoms": 0.65, "largest_shares": {"Si5": 0.17, "H259": 0.1, "Si120": 0.09, "Si128": 0.05}}, {"eV": 0.95, "spin": "up", "filling": 0.0, "share_on_the_near_atoms": 0.65, "largest_shares": {"Si5": 0.17, "H259": 0.11, "Si120": 0.09, "Si128": 0.05}}], "included_correction_for_periodic_images_eV": 0.07}, {"charge": "0", "net_spin_moment_mu_B": 0, "atoms": [{"atom": "H258", "bonds_angstrom": {"Si120": 1.463}, "iao_charge": -0.12}, {"atom": "H259", "bonds_angstrom": {"Si5": 1.502}, "iao_charge": -0.16}, {"atom": "Si5", "bonds_angstrom": {"H259": 1.502, "O226": 1.631, "Si111": 2.323, "Si128": 2.378}, "bond_angles_degrees": [90.5, 99.5, 112.1, 113.5, 114.6, 121.5], "iao_charge": 0.71, "iao_charge_in_the_clean_stack": 1.03}, {"atom": "Si128", "bonds_angstrom": {"Si131": 2.324, "Si114": 2.338, "Si119": 2.361, "Si5": 2.378}, "bond_angles_degrees": [98.0, 98.3, 105.0, 107.9, 113.3, 133.4], "iao_charge": -0.15, "iao_charge_in_the_clean_stack": 0.49}, {"atom": "Si120", "bonds_angstrom": {"H258": 1.463, "O256": 1.656, "Si109": 2.378, "Si107": 2.399}, "bond_angles_degrees": [97.1, 106.8, 110.1, 111.9, 114.5, 116.4], "iao_charge": 0.66, "iao_charge_in_the_clean_stack": 0.48}], "distances_across_the_defect_angstrom": {"Si5–Si128": 2.38}, "new_bonds_angstrom": {"Si5–Si128": 2.38, "Si5–H259": 1.5, "Si120–H258": 1.46}, "broken_bonds_angstrom": {"Si5–Si120": 3.33}, "largest_move_of_a_host_atom_angstrom": {"within 5 Å": 0.83, "beyond": 0.54}, "included_correction_for_periodic_images_eV": 0.0, "near_atoms_angstrom": {"H259": [0.23, 0.44, -0.99], "Si5": [1.18, 0.36, 0.17], "H258": [-1.38, 0.38, 0.32], "O226": [0.48, 0.79, 1.58], "Si120": [-1.92, 0.38, -1.04], "Si128": [1.79, -1.93, 0.02], "Si109": [-0.82, -1.21, -2.43], "Si153": [-0.43, 1.83, 2.41], "Si119": [-0.01, -2.97, -1.11], "Si111": [2.66, 1.78, -0.93], "O215": [-1.97, 1.33, 2.47], "O256": [-3.48, -0.02, -0.64], "O211": [-0.38, 3.29, 1.74], "Si107": [-1.88, 2.47, -2.21], "Si91": [1.06, -0.55, -3.75], "Si102": [2.99, 0.12, -2.58], "Si114": [3.7, -1.67, -1.32], "Si131": [2.66, -3.46, 1.54], "Si133": [-3.54, 1.78, 2.4], "Si100": [-0.01, 3.04, -3.57], "O191": [1.74, -3.6, 2.86]}}, {"charge": "−1", "net_spin_moment_mu_B": 1, "atoms": [{"atom": "H258", "bonds_angstrom": {"Si117": 1.535}, "iao_charge": -0.08}, {"atom": "H259", "bonds_angstrom": {"Si5": 1.504}, "iao_charge": -0.15}, {"atom": "Si5", "bonds_angstrom": {"H259": 1.504, "O226": 1.646, "Si120": 2.403, "Si128": 2.41}, "bond_angles_degrees": [93.0, 95.5, 101.9, 117.1, 117.6, 121.1], "iao_charge": 0.62, "iao_charge_in_the_clean_stack": 1.03}, {"atom": "Si128", "bonds_angstrom": {"Si131": 2.326, "Si119": 2.339, "Si114": 2.376, "Si5": 2.41}, "bond_angles_degrees": [87.7, 95.7, 105.7, 112.3, 125.5, 128.1], "iao_charge": -0.13, "iao_charge_in_the_clean_stack": 0.49}, {"atom": "Si147", "bonds_angstrom": {"Si157": 2.293, "Si112": 2.325, "Si166": 2.339}, "bond_angles_degrees": [111.4, 118.5, 126.3], "iao_charge": -0.19, "iao_charge_in_the_clean_stack": -0.15}, {"atom": "Si111", "bonds_angstrom": {"Si102": 2.354, "Si101": 2.404, "Si127": 2.415}, "bond_angles_degrees": [91.7, 100.3, 113.4], "iao_charge_in_the_clean_stack": -0.12}, {"atom": "Si117", "bonds_angstrom": {"H258": 1.535, "Si107": 2.351, "Si126": 2.393, "Si108": 2.399}, "bond_angles_degrees": [99.3, 107.4, 108.7, 109.1, 109.9, 121.4], "iao_charge": 0.11, "iao_charge_in_the_clean_stack": 0.02}], "distances_across_the_defect_angstrom": {"Si5–Si128": 2.41}, "new_bonds_angstrom": {"Si5–Si128": 2.41, "Si5–H259": 1.5, "Si117–H258": 1.53}, "broken_bonds_angstrom": {"Si5–Si111": 3.15, "Si117–Si147": 3.41}, "largest_move_of_a_host_atom_angstrom": {"within 5 Å": 1.01, "beyond": 0.31}, "hirshfeld_spins": {"Si147": 0.41, "Si117": 0.1}, "hyperfine_couplings_MHz": [{"atom": "Si147", "isotope": "Si-29", "isotropic": -107.7, "principal_values": [-229.2, -47.7, -46.3]}, {"atom": "Si117", "isotope": "Si-29", "isotropic": -136.0, "principal_values": [-167.8, -120.4, -119.6]}, {"atom": "H258", "isotope": "H-1", "isotropic": -32.4, "principal_values": [-46.2, -44.9, -6.0]}, {"atom": "Si157", "isotope": "Si-29", "isotropic": 28.6, "principal_values": [25.5, 28.6, 31.7]}], "localised_orbitals": [{"eV": 0.38, "spin": "up", "filling": 1.0, "share_on_the_near_atoms": 0.56, "largest_shares": {"Si111": 0.32, "Si101": 0.06}}, {"eV": 0.41, "spin": "down", "filling": 1.0, "share_on_the_near_atoms": 0.56, "largest_shares": {"Si111": 0.34, "Si101": 0.06, "Si127": 0.05}}, {"eV": 0.79, "spin": "up", "filling": 1.0, "share_on_the_near_atoms": 0.7, "largest_shares": {"Si147": 0.31, "H258": 0.09, "Si117": 0.06, "Si166": 0.05}}], "included_correction_for_periodic_images_eV": 0.05}, {"charge": "−2", "net_spin_moment_mu_B": 0, "atoms": [{"atom": "H258", "bonds_angstrom": {"Si120": 1.545}, "iao_charge": -0.23}, {"atom": "H259", "bonds_angstrom": {"Si5": 1.516}, "iao_charge": -0.15}, {"atom": "Si5", "bonds_angstrom": {"H259": 1.516, "O226": 1.656, "Si128": 2.384, "Si120": 2.399}, "bond_angles_degrees": [90.5, 92.7, 101.1, 109.0, 121.7, 127.4], "iao_charge": 0.55, "iao_charge_in_the_clean_stack": 1.03}, {"atom": "Si128", "bonds_angstrom": {"Si131": 2.317, "Si119": 2.357, "Si114": 2.366, "Si5": 2.384}, "bond_angles_degrees": [85.7, 96.6, 107.3, 113.0, 125.6, 127.1], "iao_charge": -0.14, "iao_charge_in_the_clean_stack": 0.49}, {"atom": "Si111", "bonds_angstrom": {"Si102": 2.357, "Si127": 2.405, "Si101": 2.407}, "bond_angles_degrees": [92.9, 99.1, 114.7], "iao_charge": -0.3, "iao_charge_in_the_clean_stack": -0.12}], "distances_across_the_defect_angstrom": {"Si5–Si128": 2.38}, "new_bonds_angstrom": {"Si5–Si128": 2.38, "Si5–H259": 1.52, "Si120–H258": 1.54}, "broken_bonds_angstrom": {"Si5–Si111": 3.27}, "largest_move_of_a_host_atom_angstrom": {"within 5 Å": 1.11, "beyond": 0.46}, "localised_orbitals": [{"eV": 1.16, "spin": "both", "filling": 1.0, "share_on_the_near_atoms": 0.5, "largest_shares": {"Si109": 0.13, "Si111": 0.13, "Si5": 0.08, "Si120": 0.07}}], "included_correction_for_periodic_images_eV": 0.19}], "hydrogen's_vibrations_in_r²SCAN": {"charge": "0", "stretches_with_only_that_bond's_atoms_moving_per_cm": [{"bond": "Si5–H259", "length_angstrom": 1.501, "with_H": {"harmonic": 2030, "anharmonic_fundamental": 1935}, "with_D": {"harmonic": 1461, "anharmonic_fundamental": 1412}}], "harmonic_modes_of_its_H_with_all_other_atoms_held_per_cm": [525, 590, 787, 1084, 2007, 2313], "their_zero_point_energy_eV": {"H": 0.453, "D": 0.32}}, "higher_forms_with_the_passivant": {"charge +2": {"HSE06": [{"eV_higher": 0.17, "net_spin_moment_mu_B": 0, "new_bonds_angstrom": {"Si5–H259": 1.72, "Si117–H258": 1.65, "Si128–H259": 1.62, "Si147–H258": 1.64}, "broken_bonds_angstrom": {"Si117–Si147": 3.2}}], "r²SCAN": [{"eV_higher": 0.14, "net_spin_moment_mu_B": 0, "new_bonds_angstrom": {"Si5–H259": 1.72, "Si117–H258": 1.66, "Si128–H259": 1.63, "Si147–H258": 1.64}, "broken_bonds_angstrom": {"Si117–Si147": 3.23}}, {"eV_higher": 0.33, "net_spin_moment_mu_B": 0, "new_bonds_angstrom": {"Si5–Si128": 2.45, "Si117–H258": 1.67, "Si128–H259": 1.58, "Si131–H259": 1.69, "Si147–H258": 1.63}, "broken_bonds_angstrom": {"Si117–Si147": 3.22, "Si128–Si131": 2.91}}, {"eV_higher": 0.9, "net_spin_moment_mu_B": 0, "new_bonds_angstrom": {"Si5–H259": 1.65, "Si128–H259": 1.7, "O226–H258": 0.99}}, {"eV_higher": 1.57, "net_spin_moment_mu_B": 0, "new_bonds_angstrom": {"Si5–Si128": 2.43, "O191–H259": 0.99, "O226–H258": 0.98}}, {"eV_higher": 1.87, "net_spin_moment_mu_B": 0, "new_bonds_angstrom": {"Si5–Si128": 2.45, "O191–H258": 1.01, "O221–H259": 0.97}}]}, "charge +1": {"HSE06": [{"eV_higher": 0.15, "net_spin_moment_mu_B": 1, "new_bonds_angstrom": {"Si5–H259": 1.73, "Si117–H258": 1.52, "Si128–H259": 1.62}, "broken_bonds_angstrom": {"Si117–Si147": 3.45}}], "r²SCAN": [{"eV_higher": 0.14, "net_spin_moment_mu_B": 1, "new_bonds_angstrom": {"Si5–H259": 1.73, "Si117–H258": 1.55, "Si128–H259": 1.63}, "broken_bonds_angstrom": {"Si117–Si147": 3.39}}, {"eV_higher": 0.37, "net_spin_moment_mu_B": 1, "new_bonds_angstrom": {"Si5–H259": 1.76, "Si117–H258": 1.53, "Si128–H259": 1.62}}, {"eV_higher": 0.83, "net_spin_moment_mu_B": 1, "new_bonds_angstrom": {"Si5–H259": 1.55, "O226–H258": 0.98}}]}, "charge 0": {"HSE06": [{"eV_higher": 0.2, "net_spin_moment_mu_B": 0, "new_bonds_angstrom": {"Si5–H258": 1.5, "Si128–H259": 1.49}}], "r²SCAN": [{"eV_higher": 0.12, "net_spin_moment_mu_B": 0, "new_bonds_angstrom": {"Si5–H258": 1.5, "Si128–H259": 1.49}}, {"eV_higher": 0.37, "net_spin_moment_mu_B": 0, "new_bonds_angstrom": {"Si5–H258": 1.48, "Si128–H259": 1.5}}, {"eV_higher": 1.6, "net_spin_moment_mu_B": 0, "new_bonds_angstrom": {"Si120–H258": 1.49, "Si128–H259": 1.49}, "broken_bonds_angstrom": {"Si5–Si120": 2.95}}, {"eV_higher": 1.83, "net_spin_moment_mu_B": 2, "new_bonds_angstrom": {"Si5–Si128": 2.36, "Si117–H258": 1.55, "Si120–H259": 1.47}, "broken_bonds_angstrom": {"Si5–Si120": 3.24, "Si117–Si147": 3.36}}, {"eV_higher": 2.09, "net_spin_moment_mu_B": 2, "new_bonds_angstrom": {"Si5–H259": 1.56, "Si117–H258": 1.54}, "broken_bonds_angstrom": {"Si117–Si147": 3.42}}]}, "charge −1": {"HSE06": [{"net_spin_moment_mu_B": 1, "new_bonds_angstrom": {"Si5–H259": 1.56, "Si117–H258": 1.55}}], "r²SCAN": [{"eV_higher": 0.06, "net_spin_moment_mu_B": 1, "new_bonds_angstrom": {"Si5–Si128": 2.42, "Si5–H259": 1.51, "Si117–H258": 1.53}, "broken_bonds_angstrom": {"Si5–Si111": 3.18}}]}, "charge −2": {"r²SCAN": [{"net_spin_moment_mu_B": 0, "new_bonds_angstrom": {"Si5–Si128": 2.43, "Si5–H259": 1.51, "Si117–H258": 1.53}, "broken_bonds_angstrom": {"Si5–Si111": 3.25}}]}}, "run_times": ["r²SCAN relaxation in our DFT code, 84 runs (256 to 258 atoms): 65 to 1,294 s each on 16 vCPUs (AMD EPYC, AMD EPYC 9755, Intel Xeon, Intel Xeon 6975P-C).", "search of the defect's forms with the learned potential PET-MAD, 6 runs (256 to 258 atoms): 248 to 521 s each on 16 vCPUs (AMD EPYC, Intel Xeon).", "r²SCAN single point with a search for lower states in our DFT code, 13 runs (256 to 258 atoms): 109 to 389 s each on 16 vCPUs (AMD EPYC, Intel Xeon, Intel Xeon 6975P-C, Intel Xeon Platinum 8488C).", "r²SCAN rough single points on the proposed forms in our DFT code, 10 runs (256 to 258 atoms): 35 to 161 s each on 16 vCPUs (AMD EPYC, Intel Xeon).", "relaxations with a learned potential, and not DFT, 17 runs (256 to 258 atoms): 6 to 16 s each on one shared H100.", "HSE06 relaxation in our DFT code, 4 runs (257 to 258 atoms): 16 to 23 s each on one H200.", "HSE06 single point with a search for lower states in our DFT code, 4 runs (257 to 258 atoms): 32 to 42 s each on one H200.", "HSE06 relaxation in our DFT code, 11 runs (256 to 258 atoms): 215 to 1,752 s each on 16 vCPUs (AMD EPYC, Intel Xeon).", "HSE06 single point with a search for lower states in our DFT code, 6 runs (256 to 258 atoms): 448 to 1,036 s each on 32 vCPUs (AMD EPYC, Intel Xeon).", "HISS single point with a search for lower states in our DFT code, 6 runs (256 to 258 atoms): 455 to 2,174 s each on 32 vCPUs (AMD EPYC, Intel Xeon).", "HISS single point with a search for lower states in our DFT code (257 atoms): 46 s on one H200.", "TASK single point with a search for lower states in our DFT code, 7 runs (256 to 258 atoms): 110 to 355 s each on 16 vCPUs (AMD EPYC, Intel Xeon).", "r²SCAN displacements of hydrogen in our DFT code (258 atoms): 539 s on 16 vCPUs (AMD EPYC)."]}